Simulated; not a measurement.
{"formula": "Bi2InS4", "space_group": "Pbam", "property": "electric field gradients and quadrupole couplings", "method": {"name": "r²SCAN", "program": "dft", "known_error": "In our tests on 74 crystals, 83 quadrupole couplings of various elements lay typically 10% from the measured ones, and within 25% four times in five, though small ones can be far off."}, "notes": ["The gradients are for atoms at rest. Vzz is the tensor's principal value of largest size. A coupling is the size of eQVzz/h, for the isotope's tabulated quadrupole moment Q (Stone, IAEA, INDC(NDS)-0833, 2021, and for Bi arXiv:2503.19488). A site's number counts its element's sites in the structure's order. The gradients are calculated with harder PAW data than usual, which can change the gradients at elements other than Bi by about a tenth.", "Spin–orbit coupling is left out, which can move the gradients at and beside Bi and In. In our tests it moved some heavy elements' by next to nothing, and Bi's in Bi₂Se₃ by over half."], "caution": "Some of these results are doubtful; see the notes after them.", "structure": {"cell": {"a": 7.281, "b": 12.569, "c": 3.785}, "sites": [["Bi", "4g", 0.1099, 0.3457, 0], ["In", "2b", 0, 0, 0.5], ["S", "4g", 0.2429, 0.0411, 0], ["S", "4h", 0.1224, 0.7994, 0.5]], "relaxed_in": "r²SCAN", "starting_structure": "a calculated one from the Alexandria database"}, "values": {"sites": {"Bi": {"Vzz_1e21_V_per_m2": -25.9, "asymmetry": 0.81, "Vzz_axis": "along c", "isotope": "209Bi", "quadrupole_coupling_size_MHz": 264, "highest_NQR_line_MHz": 41.5}, "In": {"Vzz_1e21_V_per_m2": 1.42, "asymmetry": 0.07, "isotope": "115In", "quadrupole_coupling_size_MHz": 26.5, "highest_NQR_line_MHz": 4.42}, "S1": {"Vzz_1e21_V_per_m2": 4.16, "asymmetry": 0.36, "isotope": "33S", "quadrupole_coupling_size_MHz": 6.98, "highest_NQR_line_MHz": 3.57}, "S2": {"Vzz_1e21_V_per_m2": -4.62, "asymmetry": 0.24, "isotope": "33S", "quadrupole_coupling_size_MHz": 7.76, "highest_NQR_line_MHz": 3.92}}}, "ground_state": {"method": "r²SCAN", "program": "dft", "energy_above_hull_meV_per_atom": 122, "magnetic_order": "none"}, "notes_on_the_results": {"notes": ["By Löwdin's projections, Bi's p orbital along the axis of Vzz holds 0.84 electrons, and the two across it 0.73 each on average. These counts move charge from anions to cations, so they compare only between sites with like neighbours, and to about 0.03 electron. In our tests an imbalance of under 0.2 electron followed the gradient poorly.", "At In, S1 and S2, a coarser mesh of k-points may change the gradient by up to a quarter, or by 0.04 × 10²¹ V/m² where it is small.", "Where the asymmetry is near 1, Vzz's sign and axis say little.", "The remaining notes are on the crystal's structure and ground state.", "Spin–orbit coupling takes the ground state's density of states at the Fermi level from 0.42 to 0.51 per eV per atom."]}, "run_times": {"this_property": ["r²SCAN single point with electric field gradients, 2 runs (14 atoms, 800 eV cutoff): 20 s (270 k-points) and 35 s (560 k-points) on 16 vCPUs (AMD EPYC).", "r²SCAN single point (14 atoms, 270 k-points): 11 s on 16 vCPUs (AMD EPYC).", "Together these used 18 vCPU-minutes."]}}